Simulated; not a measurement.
{"formula": "MoO2Br2", "space_group": "Cc", "property": "lattice thermal conductivity", "of": {"temperature_K": 300}, "method": {"name": "harmonic phonons by finite displacements in r²SCAN+rVV10", "program": "Our DFT code for the forces and phonopy 4.13 for the interpolation, with our own scripts for the force constants and sums", "known_error": "In our tests of r²SCAN, 11 of 136 crystals with a measured structure had an imaginary mode, and in 7 crystals whose lowest mode was at 20i to 73i cm⁻¹, VASP's lay within 9 cm⁻¹ of it."}, "notes": ["Wavevectors q are in the reciprocal axes of the conventional cell.", "The remaining notes are on the crystal's structure and ground state.", "The gap in r²SCAN+rVV10 is typically 20 to 30% too narrow, by our tests."], "caution": "Some of these results are doubtful; see the notes after them.", "structure": {"cell": {"a": 15.43, "b": 3.91, "c": 7.65, "beta": 104.21}, "sites": [["Mo", "4a", 0, 0.0686, 0], ["O", "4a", 0, 0.0111, 0.7742], ["O", "4a", 0, 0.4927, 0.5197], ["Br", "4a", 0.1611, 0.0198, 0.6227], ["Br", "4a", 0.3389, 0.4805, 0.9632]], "relaxed_in": "r²SCAN+rVV10", "starting_structure": "a calculated one from the Materials Project"}, "values": {"conductivity_W_per_m_K": null}, "ground_state": {"method": "r²SCAN+rVV10", "program": "our DFT code", "energy_above_hull_meV_per_atom": 0, "magnetic_order": "none"}, "notes_on_the_results": {"notes": ["No conductivity was calculated, since the Boltzmann equation needs every phonon to be real.", "There are imaginary modes at 1 of the 6 wavevectors that were calculated. The lowest calculated mode is 44i cm⁻¹ at q = (1/2, 1/2, 0). It has 91% of its kinetic energy on O. O moves furthest. So the crystal would distort at 0 K, unless zero-point motion prevents it. Heat can make such a structure stable, which harmonic phonons can't show."]}, "run_times": {"this_property": ["Our DFT code, r²SCAN+rVV10 single point, 138 runs: from 6 s (10 atoms, 112 k-points) to 17 s (20 atoms, 56 k-points) on 16 vCPUs (AMD EPYC), summing to 26 min.", "Our DFT code, r²SCAN DFPT permittivity and Born charges with their ground state (10 atoms, 80 k-points, further k-points of its own for the field's response): 23 s on 16 vCPUs (AMD EPYC).", "phonopy, phonon spectrum and thermal properties from given force constants (10 atoms): 4 s on 4 vCPUs (AMD EPYC).", "phonopy, phonon density of states from given force constants (10 atoms): 2 s on 4 vCPUs (AMD EPYC).", "Together these used 7.1 vCPU-hours."]}}